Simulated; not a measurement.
{"formula": "Na5CeSe4", "space_group": "Immm", "property": "magnetic ground state among collinear orders", "method": {"name": "r²SCAN+rVV10", "program": "dft", "known_error": "On compounds of Ce, Yb and the actinides in our tests, it told rightly whether a magnet has a net moment or is an antiferromagnet in 29 of 41, and gave moments to 30 of 43 that have no magnetic order. Its competing phases and elements may have used any of our builds. Put on one zero, their energies agreed within 0.13 meV per atom in nine of ten, but about one magnetic run in fifty ended in another state."}, "notes": ["The moments are spins alone, and a site's is that within a sphere whose radius is about 0.4 of its atom's shortest bond.", "r²SCAN leaves the 4f electron of trivalent Ce at the Fermi level, which can make an insulator a metal. A partly filled 4f shell has several states in r²SCAN, and a calculation can end in one that is up to 0.1 eV per atom above the lowest.", "The moment on Ce is the spin alone, without the orbital moment, which opposes the spin and is usually larger."], "caution": "Some of these results are doubtful; see the notes after them.", "structure": {"cell": {"a": 4.437, "b": 7.897, "c": 15.857}, "sites": [["Na", "2a", 0, 0, 0], ["Na", "8l", 0, 0.2301, 0.3237], ["Ce", "2d", 0.5, 0, 0.5], ["Se", "4h", 0, 0.2541, 0.5], ["Se", "4j", 0.5, 0, 0.3049]], "relaxed_in": "r²SCAN+rVV10", "starting_structure": "a calculated one from the Alexandria database"}, "values": {"magnetic_order": "antiferromagnetic", "kind_of_order_is_decided_in_this_method": false, "net_moment_μB_per_formula_unit": 0.0, "site_moments_μB": {"Ce": [1.02, -1.02]}, "list_of_orders": [{"order": "the ground state's order (spins opposed in none of the Ce–Ce pairs at 4.44 Å, all at 7.90 Å and half at 9.13 Å)", "energy_meV_per_magnetic_atom": -1.6}, {"order": "spins opposed in all of the Ce–Ce pairs at 4.44 Å, all at 7.90 Å and half at 9.13 Å", "energy_meV_per_magnetic_atom": -0.5}, {"order": "spins opposed in all of the Ce–Ce pairs at 4.44 Å, none at 7.90 Å and half at 9.13 Å", "energy_meV_per_magnetic_atom": -0.4}, {"order": "parallel spins", "energy_meV_per_magnetic_atom": 0}]}, "ground_state": {"method": "r²SCAN+rVV10", "program": "dft", "energy_above_hull_meV_per_atom": 55}, "notes_on_the_results": {"notes": ["By their coarse meshes of k-points, the list's energies can be several meV off.", "The magnetic order is undecided, since the lowest states are too close to rank with confidence. One of them has a net moment of 1.0 μB per formula unit, and the values are for another. Spins are parallel out to 4.44 Å, and opposed in all of the Ce–Ce pairs at 7.90 Å and in none at 8.87 Å. The spins form alternating (011) layers, 7.1 Å apart.", "This is the lowest state found from six collinear starts. The list's distances and energies, per Ce, are from rougher runs with fewer k-points, on the structure relaxed from parallel spins. With the full k-points, and relaxed only where that promised a gain, this state lies 0.4 meV per Ce below parallel spins. Relaxing this order promised next to no gain, so its structure is the one to which the parallel start relaxed. In the rougher runs, an opposed order at −0.5 meV per Ce has a gap in r²SCAN+rVV10 that is 0.07 eV wider than parallel spins'. The list leaves out further states, from +0.1 up.", "Beside the open 4f shell of trivalent Ce, the gap in r²SCAN+rVV10 usually opens at the 4f levels, and one of this size was typically a third of HSE06's in our tests."]}}